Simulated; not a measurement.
{"formula": "K3CdB5O10", "space_group": "P2_1/c", "property": "relaxed structure and ground state", "method": {"name": "r²SCAN+D3", "program": "dft", "in_general": "The crystal is relaxed with density functional theory in a plane-wave PAW code, using r²SCAN+D3, with spin. That is r²SCAN, a meta-GGA functional, with the D3(BJ) correction for dispersion forces. DFT starts from a learned potential's guess (PET-MAD or PET-OMat) where that lies near the starting structure, and from the starting structure too where the guess goes far. A few collinear magnetic orders are tried wherever a moment survives, and the relaxation keeps the starting symmetry unless such an order lowers it. All this is at 0 K, for perfectly ordered crystals, without zero-point energy, spin–orbit coupling or a Hubbard U. D3 adds an attraction between pairs of atoms, whose strength goes by their elements and their numbers of neighbours. It is used with Becke–Johnson damping and without its three-body term. D4 has one, but its pair terms differ too, since they depend on charges and have other fitted numbers. In the binding between layers, chains or molecules, that difference outweighed the triples in about half of 38 crystals that we compared. For some elements the pairs' strength can change abruptly with the number of neighbours, which put steps of up to 75 meV per atom in the energies of their measured crystals as we scaled the cells. Such steps turned up with Cr, Mn, Fe, Co, Ni, Ge, Mo, Tc, Ru, Pd, In, Sn, W, Re, Tl and Pb, though seldom with some of them."}, "structure": {"cell": {"a": 7.506, "b": 18.626, "c": 8.341, "beta": 120.82}, "sites": [["K", "4e", 0.0958, 0.0775, 0.1286], ["K", "4e", 0.1251, 0.0618, 0.6955], ["K", "4e", 0.3167, 0.7466, 0.0763], ["Cd", "4e", 0.4245, 0.5866, 0.368], ["B", "4e", 0.0129, 0.1843, 0.3415], ["B", "4e", 0.2627, 0.218, -0.0158], ["B", "4e", 0.3603, 0.5712, 0.9845], ["B", "4e", 0.3815, 0.5636, 0.7017], ["B", "4e", 0.3907, 0.1531, 0.5494], ["O", "4e", 0.0564, 0.2423, 0.8798], ["O", "4e", 0.1736, 0.6648, 0.2948], ["O", "4e", 0.1691, 0.1354, 0.4447], ["O", "4e", 0.2782, 0.5455, 0.0819], ["O", "4e", 0.2817, 0.5458, 0.8004], ["O", "4e", 0.3326, 0.5252, 0.5469], ["O", "4e", 0.2931, 0.1473, -0.0011], ["O", "4e", 0.4195, 0.2314, 0.5633], ["O", "4e", 0.5116, 0.6232, 0.0512], ["O", "4e", 0.5148, 0.6211, 0.7619]], "relaxed_in": "r²SCAN+D3", "starting_structure": "a measured one from the Crystallography Open Database", "before_relaxation": {"space_group": "P2_1/c", "cell": {"a": 7.671, "b": 19.177, "c": 8.287, "beta": 120.98}, "sites": [["K", "4e", 0.1346, 0.0781, 0.1411], ["K", "4e", 0.1557, 0.0655, 0.7015], ["K", "4e", 0.2741, 0.7474, 0.0544], ["Cd", "4e", 0.3726, 0.5973, 0.3479], ["B", "4e", 0.0626, 0.1896, 0.3656], ["B", "4e", 0.309, 0.2165, 0.0004], ["B", "4e", 0.3367, 0.5742, 0.9767], ["B", "4e", 0.3502, 0.5694, 0.6865], ["B", "4e", 0.4313, 0.1584, 0.5632], ["O", "4e", 0.108, 0.2398, 0.8995], ["O", "4e", 0.1278, 0.6717, 0.2573], ["O", "4e", 0.213, 0.1415, 0.4584], ["O", "4e", 0.2631, 0.5475, 0.0768], ["O", "4e", 0.2666, 0.5473, 0.794], ["O", "4e", 0.2968, 0.5353, 0.5273], ["O", "4e", 0.3392, 0.1478, 0.0156], ["O", "4e", 0.4624, 0.2343, 0.5782], ["O", "4e", 0.4744, 0.6282, 0.0375], ["O", "4e", 0.4754, 0.6268, 0.7457]]}}, "values": {"volume_Å3_per_atom": 13.18, "density_g_per_cm3": 2.94, "formation_energy_eV_per_atom": -2.427, "band_gap_eV": 4.57, "least_direct_gap_eV": 4.61, "magnetic_order": "none"}, "measured": ["Measured at an unlisted temperature: a = 7.671 Å, b = 19.177 Å, c = 8.287 Å and β = 120.98° (Yu et al., Journal of Solid State Chemistry, 2011; COD 1563216). The relaxed volume is 4.2% smaller. In the measured cell, the relaxed fractional coordinates put the farthest atom 0.40 Å from its measured place."], "notes_on_the_results": {"notes": ["Relaxed K₃CdB₅O₁₀: space group P2_1/c, 76 atoms in the primitive cell, 13.18 Å³ per atom, 2.94 g/cm³", "Neighbours: K1 has 8 O at 2.59 to 3.29 Å [1 more O at 3.63 Å]. K2 has 7 O at 2.66 to 3.09 Å [1 more O at 3.56 Å]. K3 has 8 O (7 at 2.61 to 3.01 and 1 at 3.38 Å) [3 more O at 3.73 to 3.84 Å]. Cd has 5 O (4 at 2.14 to 2.25 and 1 at 2.62 Å) [CdO₅ trigonal bipyramid; 2 more O at 3.06 to 3.11 Å]. B1, B2, B3 and B4 have 3 O at 1.32 to 1.41 Å. B5 has 4 O (2 at 1.47 and 2 at 1.48 Å). O1 has 2 B at 1.40 and 1.41 Å (121° apart) and 2 K at 3.01 and 3.38 Å. O2 has 1 B at 1.32 Å, 1 Cd at 2.20 Å (B–O–Cd 143°) and 3 K (1 at 2.61, 1 at 2.91 and 1 at 2.97 Å). O3, O8, O9 and O10 have 2 B at 1.37 to 1.48 Å (124 to 126° apart) and 2 K at 2.63 to 2.91 Å. O4 and O7 have 1 B at 1.33 Å, 1 Cd at 2.14 to 2.19 Å (B–O–Cd 114 to 130°) and 2 K at 2.59 to 2.73 Å. O5 has 2 B at 1.41 Å (120° apart) and 3 K (1 at 2.69, 1 at 3.09 and 1 at 3.29 Å). O6 has 1 B at 1.35 Å, 2 Cd at 2.25 and 2.62 Å and 3 K (1 at 2.92, 1 at 2.93 and 1 at 2.99 Å). The shortest K–B distance is 2.94 Å, K–Cd 3.38 Å, K–K 3.44 Å and Cd–Cd 3.74 Å.", "Formation energy: −2.427 eV per atom, from bcc K (space group Im-3m), hcp Cd (space group P6_3/mmc), α-rhombohedral B (space group R-3m) and O₂ molecules.", "Magnetism: no moments survive from a start with parallel spins.", "Band gap (r²SCAN+D3): 4.57 eV, indirect, from a point near k = (0.39, 0.08, −0.4) to Γ. The least direct gap is 4.61 eV, at Γ. Here k is in the reciprocal axes of the conventional cell."]}, "run_times": {"this_calculation": ["The learned potential PET-MAD, first guess at the structure, which DFT may not use (76 atoms): 24 s on 4 vCPUs (Intel Xeon).", "r²SCAN+D3 single point, 2 runs (76 atoms): 23 s (10 k-points, spin-polarised) and 46 s (48 k-points) on 16 vCPUs (AMD EPYC).", "r²SCAN+D3 relaxation (76 atoms, 10 k-points, 10 steps): 30 s on 16 vCPUs (AMD EPYC).", "r²SCAN+D3 single point with band energies, 3 runs (76 atoms, 10 k-points): from 15 s (bands at 10 k-points) to 49 s (bands at 43 k-points) on 16 vCPUs (AMD EPYC), summing to 85 s.", "s-dftd3, D3 dispersion energies at several volumes (76 atoms): 1 s on 4 vCPUs (Intel Xeon).", "Together these used 51 vCPU-minutes."]}}